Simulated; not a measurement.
{"formula": "Ba5Pt2O9", "space_group": "P321", "property": "point defect", "of": {"defect": "La on Ba's site", "site": ["Ba", "2d", "1/3", "2/3", 0.2466]}, "method": {"name": "HSE06 supercell at one k-point, with the atoms held where r²SCAN left them after a search in PBEsol, and corrected for its size", "program": "VASP 6.6.1, with our DFT code for the band gap and the permittivities, and pydefect 0.10.1 for the correction"}, "notes": ["Where La has a partly filled d or f shell, its levels are less sure, since its structures and spins come from semilocal functionals, and a hybrid too can misplace such a shell.", "This La has its usual valence at a charge of +1, so at −1 the last electrons may be trapped on the host's atoms beside it. Only the nearest neighbours are listed, so longer bonds may be left out.", "In such a compound of Pt, HSE06's gap may be too wide as well as too narrow, and the levels' depths err with it.", "The remaining notes are on the crystal's structure and ground state.", "In our tests on compounds of Rh, Ir, Pd, Pt or Au with oxygen or a halogen, the gap in r²SCAN was typically 30 to 50% narrower than HSE06's, which may itself be too wide.", "With spin–orbit coupling a gap in r²SCAN is usually too narrow, so it needn't be nearer the real one than the gap without."], "caution": "Some of these results are doubtful; see the notes after them.", "structure": {"cell": {"a": 10.188, "c": 8.926}, "sites": [["Ba", "1a", 0, 0, 0], ["Ba", "2d", "1/3", "2/3", 0.2466], ["Ba", "3e", 0.6339, 0, 0], ["Ba", "3f", 0.6697, 0, 0.5], ["Ba", "6g", 0.0313, 0.3347, 0.7361], ["Pt", "2c", 0, 0, 0.3458], ["Pt", "2d", "1/3", "2/3", 0.5912], ["Pt", "2d", "1/3", "2/3", 0.9001], ["O", "3f", 0.1484, 0, 0.5], ["O", "6g", 0.0069, 0.8329, 0.2215], ["O", "6g", 0.1718, 0.6497, 0.7458], ["O", "6g", 0.1754, 0.4897, 0.0251], ["O", "6g", 0.1764, 0.4938, 0.4664]], "relaxed_in": "r²SCAN", "starting_structure": "a calculated one from the Materials Project"}, "values": {"host_band_gap_eV": 3.67, "stable_charges": null, "transition_levels": [{"charges": "+1/-1", "above_valence_band_eV": null, "below_conduction_band_eV": null}]}, "ground_state": {"method": "r²SCAN", "program": "our DFT code", "energy_above_hull_meV_per_atom": 0, "magnetic_order": "none"}, "notes_on_the_results": {"notes": ["Charges from +1 to −1 were calculated, in a supercell of 96 atoms whose images lie 10.2 Å apart. There, at one mean-value k-point, away from Γ, VASP relaxed 14 defect structures with PBEsol, and then, with r²SCAN, the best at each charge that the defect held. A relaxation stops, often at its first step in the second functional, once it is predicted to gain under 4 meV more in the first or 8 meV in the second, and that gain is counted. One that runs out of steps may have up to 50 meV left. The size correction (after Kumagai and Oba) uses a static permittivity of 16.1 to 19.2 by axis. Of three sites it is on the one that is lowest at a charge of +1, by 0.27 and 1.37 eV in PBEsol. Its other charges were started only there, and on another site its levels may differ. Of the five sites that Ba has, only three were calculated.", "VASP then ran HSE06 on three of the defect's structures and on the perfect cell, with the atoms held. Those are the states that were stable in r²SCAN or might become so, with any other spin that lay lowest in PBEsol but that neither of the two could hold, and the hybrid hasn't tested any other charge. The valence-band top is the perfect cell's highest level, moved by r²SCAN's step from its k-point to the true top, and the gap of 3.7 eV is HSE06's by our DFT code. These values leave out spin–orbit coupling, which narrows the ground state's gap by 0.12 eV.", "The study in r²SCAN has these doubts. At a charge of −1, but for the move of the conduction-band bottom to HSE06's, electrons are bound hardly more deeply than in the perfect crystal, if at all, and may lie on the host. So that charge isn't counted. Whether a charge more negative than +1 is stable isn't known, since that turns on an energy that this method can't give. The hybrid ran only on its structures, so a level beside a charge of −1 isn't settled here either.", "As the Fermi level rises through the gap, the defect's charge seems to go from +1 to −1. (+1/−1) isn't settled, and came out 2.23 eV above the valence-band top and 1.45 eV below the conduction-band bottom. It takes more than one electron at once, but there the charge 0 lies 0.06 eV higher, so near that a negative U isn't shown.", "Counting from the valence-band top, the study from r²SCAN's energies, in the same gap, has (+1/−1) at 2.27 eV. Not all of that study's levels are settled.", "At a charge of +1, it has 6 O at 2.40 to 2.42 Å and 2 Pt at 2.98 Å, where Ba had 6 O at 2.59 to 2.62 Å and 2 Pt at 3.08 Å. At a charge of −1, it has 6 O at 2.13 to 2.60 Å and 2 Pt at 2.98 to 3.07 Å, where Ba had 6 O at 2.59 to 2.62 Å and 2 Pt at 3.08 Å, and one O atom has moved 2.2 Å off its site.", "The remaining notes are on the crystal's structure and ground state.", "The ground state's band edges weren't searched for again with spin–orbit coupling, so its gap with that may be too wide."], "on_the_method": {"known_error": "Twenty donors' levels were 0.13 eV from measured ones on average, but the eight deeper than 0.1 eV were 0.3 off and the worst 1.2."}}, "run_times": {"this_property": ["Our DFT code, r²SCAN single point (48 atoms, 18 k-points): 55 s on 4 vCPUs (AMD EPYC).", "Our DFT code, HSE06 single point with band energies (48 atoms, 18 k-points, bands at 1 k-point): 6.2 min on 32 vCPUs (AMD EPYC).", "Our DFT code, r²SCAN single point with band energies (48 atoms, 36 k-points, bands at 4 k-points): 20 s on 16 vCPUs (AMD EPYC).", "Our DFT code, r²SCAN DFPT Γ-point phonons, permittivity and Born charges with their ground state (48 atoms, 3×3×3 k-mesh, further k-points of its own for the field's response): 7.3 min on 16 vCPUs (AMD EPYC).", "pydefect, finite-size charge corrections, 15 runs: 2 to 4 s each on 4 vCPUs, summing to 39 s.", "Its runs, timed or not, include those on the perfect crystal, and the semilocal search for the defect's structures."]}}